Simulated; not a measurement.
{"formula": "KCdBe2F8", "space_group": "C2/m", "property": "Bader charges", "method": {"name": "r²SCAN, with Bader's analysis of the density", "program": "our DFT code", "known_error": "In our tests on over 100 crystals, our DFT code's and VASP's mean charges of an element differed by 0.01 e in the median, and by about 0.3 e at most, in perchlorates, where our DFT code's match a calculation with all the electrons."}, "notes": ["Sites are numbered by element in the order of the structure's list, and are given only where an element's atoms differ by 0.05 e or more.", "A Bader charge is not an oxidation state: in a salt it's usually smaller, and in an alloy it also counts how the atoms share the space.", "Our own script averages the atoms' charges, and gives any maximum of the density on a bond between two like atoms of a non-metal or metalloid to those atoms.", "The remaining notes are on the crystal's structure and ground state.", "Where the moments lie on non-metals, the gap in r²SCAN can be far narrower than a hybrid functional's.", "r²SCAN can choose the wrong magnetic order, or give one to a crystal that really has none."], "caution": "The crystal's structure or ground state is in some doubt; see the notes after the results.", "structure": {"cell": {"a": 8.558, "b": 5.763, "c": 7.616, "beta": 127.55}, "sites": [["K", "2a", 0, 0, 0], ["Cd", "2c", 0, 0, 0.5], ["Be", "4i", 0.4604, 0, 0.6955], ["F", "4i", 0.2549, 0, 0.4714], ["F", "4i", 0.3838, 0, 0.8447], ["F", "8j", 0.0807, 0.2811, 0.7452]], "relaxed_in": "r²SCAN", "starting_structure": "a calculated one from the Alexandria database"}, "values": {"mean_charges_e": {"K": 0.93, "Cd": 1.55, "Be": 1.78, "F": -0.76}, "charges_of_unlike_sites_e": {"F1": -0.81, "F2": -0.51, "F3": -0.85}, "mean_basin_volumes_Å3": {"K": 19.6, "Cd": 13.7, "Be": 1.3, "F": 14.1}}, "ground_state": {"method": "r²SCAN", "program": "our DFT code", "energy_above_hull_meV_per_atom": 50, "magnetic_order": "ferromagnetic", "kind_of_order_is_decided_in_this_method": false}, "notes_on_the_results": {"notes": ["The remaining notes are on the crystal's structure and ground state.", "The crystal's relaxation moved far from the starting structure.", "The magnetic order is undecided, since the lowest states are too close to rank with confidence.", "The gap depends on the order: in r²SCAN and on the same k-points, another state, with opposed spins and no net moment, has a gap that is 0.06 eV wider."]}, "run_times": {"this_property": ["Our DFT code, r²SCAN single point with Bader charges (12 atoms, 288 k-points, spin-polarised): 25 s on 16 vCPUs (Intel Xeon)."]}}